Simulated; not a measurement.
{"formula": "Mn3Ni4Ga", "space_group": "I4/mmm", "property": "plasma frequency and Fermi velocity", "method": {"name": "r²SCAN", "program": "The DFT code and BoltzTraP2 26.3.1", "known_error": "In our tests on 28 metals, its plasma frequencies missed the measured ones by 13% in the median and were mostly too high, most of all in the magnets Fe and FeSn, at 1.7 and 2.6 times the measured."}, "notes": ["BoltzTraP2 interpolated the bands from 525 irreducible k-points. The sums over the Fermi surface are at 300 K, without spin–orbit coupling. The plasma frequency is Drude's, unscreened. All electrons are taken to have one mean free path λ, which isn't calculated. Correlations that make electrons heavier are left out.", "These are the figures of the magnetic order that is given, and can change much with that order.", "The remaining notes are on the crystal's structure and ground state.", "r²SCAN can give a metal moments that are too large, or that the real one lacks, and can choose the wrong order.", "r²SCAN's large moments on Mn made several metals' volumes over 5% too large in our tests."], "values": {"plasma_frequency_eV": 5.68, "rms_fermi_velocity_1e5_m_per_s": 6.02, "resistivity_times_mean_free_path_1e-16_ohm_m2": 11.1, "lowest_plasma_frequency_eV": 5.45, "highest_plasma_frequency_eV": 6.11, "resistivity_times_mean_free_path_along_best_axis_1e-16_ohm_m2": 7.76, "resistivity_times_mean_free_path_along_worst_axis_1e-16_ohm_m2": 14.0, "spin_polarisation_of_current_percent": 75}, "structure": {"cell": {"a": 3.991, "c": 12.273}, "sites": [["Mn", "2a", 0, 0, 0], ["Mn", "4e", 0, 0, 0.2511], ["Ni", "8g", 0, 0.5, 0.1246], ["Ga", "2b", 0, 0, 0.5]], "relaxed_in": "r²SCAN", "starting_structure": "a calculated one from the Alexandria database"}, "ground_state": {"method": "r²SCAN", "program": "dft", "energy_above_hull_meV_per_atom": 17, "magnetic_order": "ferromagnetic"}, "notes_on_the_results": {"notes": ["The plasma frequency is 5.45 eV in the ab plane and 6.11 along c, with a root mean square of 5.68.", "The resistivity times λ is 14.0 × 10⁻¹⁶ Ω m² in the ab plane and 7.76 along c, with a harmonic mean of 11.1.", "The mean plasma frequency is 5.32 eV for the majority spin and 1.99 eV for the minority spin, which add in squares. In these sums the two spins have 0.17 and 0.25 states per eV and atom, with root-mean-square velocities of 8.80 and 2.75 × 10⁵ m/s. With one relaxation time, the current's spin polarisation is 75%, in favour of the majority spin."]}, "run_times": {"this_property": ["r²SCAN single point with band energies, 6 runs (8 atoms, 864 k-points, spin-polarised): from 12 s (bands at 87 k-points) to 25 s (bands at 320 k-points) on 16 vCPUs (AMD EPYC), summing to 1.9 min.", "BoltzTraP2, band interpolation and Boltzmann transport, 3 runs (8 atoms): from 19 s (14 bands, 87 irreducible k-points) to 23 s (12 bands, 525 irreducible k-points) on 4 vCPUs (AMD EPYC), summing to 63 s.", "Together these used 34 vCPU-minutes."]}}